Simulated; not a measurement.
{"formula": "TaNbMn", "space_group": "I4mm", "property": "Bader charges", "method": {"name": "r²SCAN, with Bader's analysis of the density", "program": "our DFT code", "known_error": "In our tests on over 100 crystals, our DFT code's and VASP's mean charges of an element differed by 0.01 e in the median, and by about 0.3 e at most, in perchlorates, where our DFT code's match a calculation with all the electrons."}, "notes": ["A Bader charge is not an oxidation state: in a salt it's usually smaller, and in an alloy it also counts how the atoms share the space.", "Our own script averages the atoms' charges, and gives any maximum of the density on a bond between two like atoms of a non-metal or metalloid to those atoms.", "Electrons between the atoms, as in an electride, count as an atom's unless the density has a maximum there.", "The values leave out spin–orbit coupling."], "values": {"mean_charges_e": {"Ta": 0.28, "Nb": 0.45, "Mn": -0.72}, "mean_basin_volumes_Å3": {"Ta": 16.7, "Nb": 15.5, "Mn": 14.4}}, "structure": {"cell": {"a": 3.097, "c": 9.726}, "sites": [["Ta", "2a", 0, 0, 0], ["Nb", "2a", 0, 0, 0.31], ["Mn", "2a", 0, 0, 0.6541]], "relaxed_in": "r²SCAN", "starting_structure": "a calculated one from the Alexandria database"}, "ground_state": {"method": "r²SCAN", "program": "our DFT code", "energy_above_hull_meV_per_atom": 83, "magnetic_order": "none"}, "run_times": {"this_property": ["Our DFT code, r²SCAN single point with Bader charges (3 atoms, 4,608 k-points): 25 s on 4 vCPUs (Intel Xeon)."]}}